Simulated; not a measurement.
{"formula": "La3CmO7", "space_group": "Cmcm", "property": "electric field gradients and quadrupole couplings", "method": {"name": "r²SCAN", "program": "dft", "known_error": "In our tests on 74 crystals, none a known magnet or with a U, 83 quadrupole couplings lay typically 10% from the measured ones, but small ones can be far off, and in four salts with nearly degenerate d orbitals Fe's Mössbauer splittings were mostly 1.6 to 3 times too large."}, "notes": ["The gradients are for atoms at rest. Vzz is the tensor's principal value of largest size. A coupling is the size of eQVzz/h, for the isotope's tabulated quadrupole moment Q (Stone, IAEA, INDC(NDS)-0833, 2021). A site's number counts its element's sites in the structure's order.", "Spin–orbit coupling is left out, which can move the gradients at and beside Cm. In our tests it moved some heavy elements' by next to nothing, and Bi's in Bi₂Se₃ by over half.", "The gradients are those of the magnetic state, whose order, uneven filling of the orbitals or slight distortion can give a site a gradient or an asymmetry that the structure's symmetry forbids. Where it makes a site's atoms differ, the largest is given. An NQR line leaves out the hyperfine field of that order, which would split it.", "The remaining notes are on the crystal's structure and ground state.", "Nearly all the compounds of Cm from which the hull is built are copies of like elements' compounds, so a missing competing phase is likelier than usual.", "A partly filled 5f shell has several states in r²SCAN, and a calculation can end in one that is up to 0.1 eV per atom above the lowest, with another gap and another ranking of the magnetic orders.", "The ground state's moments on curium are the spins alone, without the orbital moments that spin–orbit coupling brings. The real moments on curium, and their order, may be quite different, or they may vanish.", "r²SCAN puts the filled 5f levels of curium too high and the empty ones too low, so the real gap may be much wider than r²SCAN's, as it was by 1.5 to 2 eV in our tests of three dioxides.", "r²SCAN can choose the wrong magnetic order, or give one to a crystal that really has none."], "caution": "Some of these results are doubtful; see the notes after them.", "values": {"sites": {"La1": {"Vzz_1e21_V_per_m2": -15.6, "asymmetry": 0.63, "Vzz_axis": "along c", "isotope": "139La", "quadrupole_coupling_size_MHz": 77.6, "highest_NQR_line_MHz": 15.9}, "La2": {"Vzz_1e21_V_per_m2": -12.6, "asymmetry": 0.19, "Vzz_axis": "towards a neighbouring O", "isotope": "139La", "quadrupole_coupling_size_MHz": 63.0, "highest_NQR_line_MHz": 13.4}, "Cm": {"Vzz_1e21_V_per_m2": null}, "O1": {"Vzz_1e21_V_per_m2": 2.62, "asymmetry": 0.66, "isotope": "17O", "quadrupole_coupling_size_MHz": 1.62, "highest_NQR_line_MHz": 0.454}, "O2": {"Vzz_1e21_V_per_m2": 0.4, "asymmetry": 0.58, "isotope": "17O", "quadrupole_coupling_size_MHz": 0.246, "highest_NQR_line_MHz": 0.07}, "O3": {"Vzz_1e21_V_per_m2": -1.23, "asymmetry": 0.87, "isotope": "17O", "quadrupole_coupling_size_MHz": 0.759, "highest_NQR_line_MHz": 0.205}, "O4": {"Vzz_1e21_V_per_m2": 6.37, "asymmetry": 0.25, "isotope": "17O", "quadrupole_coupling_size_MHz": 3.94, "highest_NQR_line_MHz": 1.17}}}, "structure": {"cell": {"a": 7.821, "b": 11.23, "c": 8.085}, "sites": [["La", "4a", 0, 0, 0], ["La", "8g", 0.2329, 0.2661, 0.25], ["Cm", "4b", 0, 0.5, 0], ["O", "4c", 0, 0.1331, 0.25], ["O", "4c", 0, 0.413, 0.25], ["O", "4c", 0, 0.8715, 0.25], ["O", "16h", 0.2027, 0.3779, 0.5276]], "relaxed_in": "r²SCAN", "starting_structure": "a guess, made by putting other elements into another crystal's structure, with its cell estimated from like compounds, by learned potentials and a fit to DFT's volumes"}, "ground_state": {"method": "r²SCAN", "program": "dft", "energy_above_hull_meV_per_atom": 1, "magnetic_order": "ferromagnetic", "kind_of_order_is_decided_in_this_method": false}, "notes_on_the_results": {"notes": ["In 10²¹ V/m², Vzz comes out as +67.0 (asymmetry 0.81) at Cm. That isn't given as a value, since the f shell may be partly filled, and this calculation can't be relied on for which of its orbitals are filled.", "Where the asymmetry is near 1, Vzz's sign and axis say little.", "The remaining notes are on the crystal's structure and ground state.", "The magnetic order is undecided, since the lowest states are too close to rank with confidence.", "The gap depends on the order: in r²SCAN and on the same k-points, another state, with opposed spins and no net moment, has a gap that is 0.57 eV wider."]}, "run_times": {"this_property": ["r²SCAN single point with electric field gradients (22 atoms, 128 k-points, spin-polarised): 37 s on 16 vCPUs (Intel Xeon)."]}}